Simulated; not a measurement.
{"formula": "AlTa7N8", "space_group": "Fm-3m", "property": "core-level shift in X-ray photoemission", "of": {"line": "N 1s", "reference": "TiN, in space group 225"}, "method": {"name": "r²SCAN without spin–orbit coupling, with a core electron lifted to the Fermi level on one atom in a supercell of 64 atoms, and the valence electrons relaxed (ΔSCF). Our own script subtracts the reference crystal's result", "program": "VASP 6.6.1", "known_error": "In our tests on 43 lines of metals it missed the measured shifts by 0.3 eV on average, and Pd's and Pt's in intermetallics were about 0.6 too high."}, "notes": ["The sites of N are numbered as the structure lists them, and a value without a site is the mean over its atoms.", "A positive shift is a higher binding energy than the reference's. The initial-state part is from the level's depth in the ground state, and the screening part is positive where the hole is screened less well than in the reference. Satellites, vibrations and surfaces are left out.", "The level's depth is from the crystal's own cell, and the screening part from two runs of the supercell with the same settings, with the hole and without. There the hole's atom is a species of its own, and the others may have softer PAW files.", "The reference was calculated at its measured structure."], "structure": {"cell": {"a": 8.722}, "sites": [["Al", "4a", 0, 0, 0], ["Ta", "4b", 0.5, 0.5, 0.5], ["Ta", "24d", 0, 0.25, 0.25], ["N", "8c", 0.25, 0.25, 0.25], ["N", "24e", 0.2285, 0, 0]], "relaxed_in": "r²SCAN", "starting_structure": "an ordered model of a disordered alloy, made by putting other elements into a structure from the Materials Project or the Crystallography Open Database and relaxing it with the learned potential PET-OMat"}, "values": {"binding_energy_from_the_fermi_level_eV": 398.0, "binding_energy_shift_eV": 0.83, "initial_state_part_eV": 0.8, "screening_part_eV": 0.03, "binding_energy_from_the_fermi_level_by_site_eV": {"N1": 398.5, "N2": 397.83}, "binding_energy_shift_by_site_eV": {"N1": 1.33, "N2": 0.66}, "initial_state_part_by_site_eV": {"N1": 1.25, "N2": 0.65}, "screening_part_by_site_eV": {"N1": 0.08, "N2": 0.01}, "counted_from": "the Fermi level", "reference_counted_from": "the Fermi level"}, "ground_state": {"method": "r²SCAN", "program": "our DFT code", "energy_above_hull_meV_per_atom": 373, "magnetic_order": "none"}, "run_times": {"this_property": ["VASP, r²SCAN ground state with its core levels, 2 runs: 46 s (2 atoms, 22×22×22 k-mesh) and 71 s (16 atoms, 8×8×8 k-mesh) on 16 vCPUs (AMD EPYC).", "VASP, r²SCAN ΔSCF core-level binding energy from a ground state and a core-hole run, 3 runs: from 6.1 min (54 atoms, 4×4×4 k-mesh) to 8.6 min (64 atoms, 32 k-points) on 16 vCPUs (AMD EPYC), summing to 21 min.", "Together these used 6.2 vCPU-hours.", "Its runs, timed or not, include those on its reference."]}}